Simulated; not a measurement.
{"material": "amorphous Si₆₉Zn₃₁ oxide", "family": "silicate glasses and oxynitrides", "design": {"base": "Si", "second": "Zn", "second_percent": 31, "third": null, "third_percent": 0, "fourth": null, "fourth_percent": 0, "nitrogen": 0}, "nominal_atomic_percent": {"O": 62.83, "Si": 25.65, "Zn": 11.52}, "method": "One cell of this glass, which learned potentials quenched from the melt and DFT then relaxed. One cell's values scatter about the glass's. Springs kept the hot anions from pairing. So fast a quench leaves more disorder than a real glass has, and the composition may really crystallise or unmix. VASP then calculated the cells in r²SCAN+rVV10 at one k-point, without spin. A cell counts as relaxed if no force is over 0.15 eV/Å. A learned potential proposes how the ions follow a strain or a field, and directions in which it slides are pinned. That can leave one cell's modulus a fifth too high. The moduli are Voigt's averages, an upper bound. Neighbours are counted within 1.32 times the cation's usual distance to its three nearest anions, and their means are over the cations. The mean bond length averages each kind of bond's median. The formation energy is from the elements' crystals and molecules, whose runs had their own cutoff and k-meshes, with no correction. The electrons' responses are plain r²SCAN's. The spectrum is of independent electrons on a finer mesh, with the empty bands raised by HSE06's shift. Tauc's line is fitted where α is 30,000 to 200,000 per cm, and no gap is given where it ends well below the cells' lowest transitions. The index is at 633 nm, from ε∞ in a finite field, with that spectrum's dispersion.", "check_against_measurements": {"summary": "Against measurements on dense films and bulk glasses of oxides and oxynitrides, this method's mean error, and its root-mean-square error in a change, were: density 1% low and 5% (45 cases); Young's modulus 18% low and 21% (29 cases); index 1% high and 3% (34 cases); dielectric constant κ 3% low and 37% (76 cases); Tauc gap 13% low and 23% (31 cases, and 1 with no value). Over amorphous materials of all sorts, they were 1% high and 2% for 50 bond lengths, and 1% high and 13% for 53 coordination numbers. No formation energy or thermal conductivity was compared.", "properties": {"density": {"bar": "met", "least_change_taken_as_resolved": "12%"}, "Young's modulus": {"bar": "missed, with an error in a change of 21% (23% among films), against a bar of 11% and 64% for predicting no change", "least_change_taken_as_resolved": "26%"}, "refractive index": {"bar": "missed, with an error in a change of 4.1% among films, against a bar of 3.5% and 19% for predicting no change", "least_change_taken_as_resolved": "7%"}, "dielectric constant κ": {"bar": "missed, with an error in a change of 37% (45% among films), against a bar of 15% and 90% for predicting no change", "least_change_taken_as_resolved": "57%"}, "Tauc gap": {"bar": "missed, with an error in a change of 23%, against a bar of 9% and 39% for predicting no change", "least_change_taken_as_resolved": "26%"}, "mean bond length": {"bar": "missed, with an error in a change of 2.7% among films, against a bar of 2% and 22% for predicting no change", "least_change_taken_as_resolved": "4%"}, "mean coordination number": {"bar": "missed, with an error in a change of 13% (15% among films), against a bar of 10% and 69% for predicting no change", "least_change_taken_as_resolved": "17%"}}}, "atoms_in_the_cell": {"O": 64, "Si": 26, "Zn": 12}, "density_g_per_cm3": 2.804, "youngs_modulus_gpa": 52.41, "mean_coordination": 3.789, "mean_bond_length_angstrom": 1.706, "formation_energy_ev_per_atom": -2.581, "static_dielectric_constant": 5.739, "refractive_index": 1.544, "tauc_gap_ev": 4.723, "bulk_modulus_gpa": 32.796, "shear_modulus_gpa": 21.242, "electronic_dielectric_constant": 2.349, "hse06_gap_between_levels_at_gamma_ev": 4.447, "failures": [], "structure_from_the_learned_potential": {"cubic_cell_side_angstrom": 11.592, "positions_angstrom": {"O": [[4.222, 8.893, 1.545], [6.526, 2.356, 9.864], [0.351, 2.028, 6.663], [1.808, 3.186, 8.541], [5.433, 7.522, 10.409], [11.218, 7.201, 11.18], [6.35, 0.997, 7.57], [2.702, 1.117, 7.127], [5.007, 2.62, 0.424], [9.881, 8.875, 1.146], [1.792, 7.987, 8.983], [2.27, 7.354, 0.546], [3.149, 9.455, 10.88], [8.004, 8.973, 3.029], [3.441, 7.147, 6.266], [7.581, 3.347, 7.622], [6.788, 9.07, 8.801], [0.633, 5.083, 2.09], [2.876, 5.424, 4.369], [11.075, 0.087, 8.797], [1.699, 9.801, 1.442], [9.736, 3.332, 6.126], [11.219, 8.99, 6.621], [4.26, 3.074, 4.227], [0.916, 0.576, 10.957], [1.074, 7.285, 5.123], [3.152, 4.153, 1.621], [1.988, 4.938, 10.485], [7.096, 5.545, 9.829], [8.919, 10.283, 8.103], [7.666, 5.672, 3.35], [5.402, 6.898, 2.829], [4.173, 9.155, 8.578], [3.187, 7.941, 3.733], [1.943, 9.725, 5.481], [1.509, 0.403, 4.046], [4.914, 5.228, 11.491], [3.356, 5.417, 8.322], [9.081, 8.639, 10.24], [1.871, 10.635, 9.035], [10.822, 1.714, 4.317], [7.011, 7.598, 5.079], [9.533, 7.037, 4.668], [7.596, 11.223, 0.288], [5.475, 9.32, 3.824], [1.375, 2.882, 3.165], [9.727, 0.699, 6.569], [5.802, 4.398, 2.157], [2.396, 3.531, 6.025], [7.524, 10.174, 5.325], [5.504, 6.93, 7.83], [4.419, 0.741, 10.189], [4.081, 3.314, 9.674], [7.944, 5.332, 6.046], [1.094, 2.874, 0.584], [11.42, 9.284, 3.959], [8.664, 1.211, 8.889], [10.269, 1.889, 11.501], [4.713, 4.875, 6.158], [7.478, 2.91, 4.896], [8.657, 7.577, 7.849], [7.004, 6.389, 0.778], [11.363, 9.797, 10.621], [0.08, 0.889, 1.939]], "Si": [[2.78, 8.874, 0.752], [1.558, 3.823, 1.831], [4.234, 6.075, 7.161], [8.051, 6.407, 4.753], [7.249, 1.969, 8.482], [0.553, 1.52, 3.37], [0.482, 11.037, 9.903], [8.148, 3.654, 6.118], [6.501, 5.911, 2.235], [10.419, 8.593, 11.22], [4.993, 2.2, 10.435], [2.713, 9.193, 9.364], [2.624, 6.94, 4.871], [2.798, 4.245, 9.333], [3.577, 4.171, 5.132], [7.0, 9.07, 4.316], [8.406, 8.893, 8.802], [0.151, 1.577, 0.426], [4.56, 8.279, 2.971], [9.635, 0.151, 8.108], [6.156, 6.146, 10.953], [1.819, 2.513, 7.096], [5.435, 8.205, 8.944], [0.601, 8.851, 5.369], [10.544, 1.951, 5.879], [4.609, 4.076, 0.993]], "Zn": [[9.931, 8.45, 3.126], [3.278, 0.533, 8.835], [6.963, 11.335, 6.5], [7.453, 6.01, 8.066], [0.629, 6.568, 1.103], [1.528, 6.723, 10.301], [1.217, 10.344, 3.081], [8.146, 9.874, 1.329], [6.028, 3.298, 3.883], [8.839, 0.831, 11.563], [9.856, 7.824, 6.411], [2.117, 11.503, 5.806]]}}, "structure_relaxed_by_dft": {"cubic_cell_side_angstrom": 11.456, "positions_angstrom": {"O": [[4.16, 9.022, 1.606], [6.437, 2.336, 9.84], [0.412, 1.827, 6.434], [1.678, 3.093, 8.407], [5.308, 7.396, 10.307], [11.264, 7.23, 11.192], [6.165, 1.014, 7.528], [2.818, 1.138, 6.963], [4.858, 2.495, 0.511], [9.814, 8.902, 1.187], [1.814, 7.833, 8.921], [2.656, 7.068, 0.458], [2.938, 9.473, 10.818], [7.884, 8.869, 3.0], [3.288, 7.009, 6.245], [7.53, 3.289, 7.559], [6.748, 8.917, 8.739], [0.623, 5.291, 2.087], [2.818, 5.374, 4.252], [10.975, 0.191, 8.646], [1.469, 8.996, 1.562], [9.681, 3.266, 6.009], [11.123, 8.978, 6.607], [4.156, 2.966, 4.152], [0.989, 0.696, 10.768], [0.991, 7.278, 5.003], [3.03, 4.111, 1.618], [1.917, 4.772, 10.386], [6.991, 5.437, 9.661], [8.864, 10.12, 8.045], [7.567, 5.604, 3.318], [5.36, 6.922, 2.755], [4.138, 9.11, 8.54], [3.152, 7.882, 3.713], [2.012, 9.651, 5.501], [1.585, 0.418, 3.817], [4.843, 5.045, 11.299], [3.382, 5.22, 8.259], [9.041, 8.494, 10.174], [1.868, 10.543, 8.849], [10.63, 1.543, 4.176], [6.951, 7.522, 5.079], [9.469, 6.971, 4.608], [7.396, 11.021, 0.177], [5.404, 9.289, 3.896], [1.176, 2.969, 3.131], [9.524, 0.676, 6.471], [5.661, 4.361, 2.173], [2.31, 3.548, 5.938], [7.517, 10.102, 5.307], [5.417, 6.857, 7.717], [4.45, 0.55, 10.11], [3.927, 3.051, 9.572], [7.888, 5.246, 5.972], [0.861, 3.004, 0.603], [11.264, 9.372, 3.966], [8.509, 1.14, 8.829], [10.072, 1.81, 11.26], [4.673, 4.813, 6.021], [7.386, 2.798, 4.858], [8.628, 7.435, 7.774], [6.916, 6.271, 0.74], [11.249, 9.809, 10.509], [0.112, 0.828, 1.814]], "Si": [[2.838, 8.636, 0.727], [1.412, 3.951, 1.816], [4.166, 5.958, 7.084], [7.988, 6.34, 4.702], [7.122, 1.951, 8.437], [0.526, 1.514, 3.253], [0.526, 11.004, 9.735], [8.085, 3.574, 6.046], [6.406, 5.851, 2.207], [10.382, 8.562, 11.145], [4.91, 2.047, 10.396], [2.649, 9.107, 9.266], [2.536, 6.87, 4.81], [2.714, 4.081, 9.235], [3.507, 4.117, 5.021], [6.941, 8.997, 4.325], [8.362, 8.736, 8.737], [0.099, 1.624, 0.338], [4.515, 8.283, 2.986], [9.517, 0.135, 8.012], [6.055, 6.011, 10.798], [1.806, 2.444, 6.962], [5.368, 8.101, 8.855], [0.625, 8.874, 5.331], [10.415, 1.844, 5.741], [4.483, 3.991, 1.009]], "Zn": [[9.833, 8.426, 3.134], [3.443, 0.475, 8.615], [6.874, 11.283, 6.422], [7.389, 5.909, 7.925], [0.888, 6.964, 1.411], [1.497, 6.569, 10.274], [1.067, 10.302, 2.795], [8.001, 9.757, 1.297], [5.938, 3.183, 3.838], [8.629, 0.765, 11.253], [9.847, 7.713, 6.356], [2.225, 11.449, 5.576]]}}, "run_times": ["melt and quench on the learned potential PET-MAD-S 1.6 (with VASP's single points, to correct its pressure), 4 runs (100 to 102 atoms): 5,857 to 10,938 s each on 4 vCPUs (AMD EPYC).", "r²SCAN+rVV10 relaxation in VASP, 6 runs (100 to 102 atoms): 883 to 4,000 s each on 16 vCPUs (AMD EPYC, Intel Xeon).", "r²SCAN response to a field in VASP, 4 runs (100 to 102 atoms): 918 to 1,929 s each on 16 vCPUs (AMD EPYC, Intel Xeon).", "r²SCAN+rVV10 force constants in VASP, 4 runs (100 to 102 atoms): 1,278 to 2,131 s each on 16 vCPUs (AMD EPYC, Intel Xeon).", "r²SCAN+rVV10 elastic constants in VASP, 6 runs (100 to 102 atoms): 1,545 to 2,625 s each on 16 vCPUs (AMD EPYC, Intel Xeon).", "HSE06 levels in VASP, 4 runs (100 to 102 atoms): 168 to 232 s each on 16 vCPUs (AMD EPYC).", "r²SCAN optical spectrum in VASP, 4 runs (100 to 102 atoms): 497 to 886 s each on 16 vCPUs (AMD EPYC, Intel Xeon).", "r²SCAN response to a field in VASP (again, by damped steps, as the Born charges had missed their sum rule) (102 atoms): 5,521 s on 16 vCPUs (AMD EPYC).", "melt and quench on the learned potential PET-MAD-S 1.6, 2 runs (102 atoms): 4,228 to 5,219 s each on 4 vCPUs (Intel Xeon)."]}